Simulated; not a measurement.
{"formula": "Zr2Pt4AlSi3", "space_group": "P-4m2", "property": "optical response and colour of a metal", "method": {"name": "r²SCAN", "program": "dft", "known_error": "In our tests on 21 metals, its reflectance near 633 nm missed the measured one by 4 percentage points in the median, but by 19 to 28 in copper, TiN and AuAl₂, and in an earlier test by 38 in VN."}, "notes": ["The spectrum is that of independent particles, without local fields or spin–orbit coupling. The free electrons' damping isn't calculated, but taken as 0.1 eV. The transitions between bands are smeared by 0.1 eV, and their lifetimes, which would smooth peaks and dips, are left out.", "A reflectance is a flat surface's at normal incidence, and the colour is that of its mirror reflection in daylight. They and ε are means over polarisations. The film is free-standing and has that mean ε, and the sunlight is AM1.5G. The sphere is far smaller than the wavelength, and a value for a range is a mean over photon energy.", "The lowest plasmon is taken as the first energy at which ε₁ rises through zero with an ε₂ under 2, or under 5 if that zero is sharp. The strongest peak of energy loss can lie far higher. Over 8 eV ε₁ often grazes zero, so the plasmon can be many eV wide, and another zero could have counted. Its energy hasn't been tested against measurement."], "structure": {"cell": {"a": 3.896, "c": 10.752}, "sites": [["Zr", "2g", 0, 0.5, 0.226], ["Pt", "1a", 0, 0, 0], ["Pt", "1b", 0.5, 0.5, 0], ["Pt", "2g", 0, 0.5, 0.6427], ["Al", "1c", 0.5, 0.5, 0.5], ["Si", "1d", 0, 0, 0.5], ["Si", "2g", 0, 0.5, 0.8576]], "relaxed_in": "r²SCAN", "starting_structure": "a calculated one from the Alexandria database"}, "values": {"unscreened_plasma_energy_of_free_electrons_eV": 2.65, "least_unscreened_plasma_energy_over_polarisations_eV": 2.6, "polarisation_of_plasmon_and_onset": "none, as they are those of the mean ε", "lowest_plasmon_eV": 19.76, "interband_onset_eV": null, "reflectance_percent": {"450 nm": 44, "550 nm": 52, "633 nm": 51, "650 nm": 51}, "permittivity_at_633_nm": {"ε1": 6.9, "ε2": 21}, "interband_ε2": {"0.5 eV": 45, "0.75 eV": 34, "1 eV": 27, "1.25 eV": 25, "1.5 eV": 23, "2 eV": 20, "3 eV": 15, "5 eV": 9.5}, "colour_CIELAB": {"L*": 76, "a*": -2, "b*": 7, "C*": 7}, "sunlight_absorbed_by_an_opaque_piece_percent": 49, "daylight_through_a_10_nm_film_percent": 23, "width_of_hyperbolic_range_eV": 0.0, "absorption_of_a_small_sphere_in_water_um2_per_um3": {"400 to 700 nm": 13, "700 to 1350 nm": 4.9}, "mean_interband_ε2_from_800_to_2500_nm": 29}, "ground_state": {"method": "r²SCAN", "program": "dft", "energy_above_hull_meV_per_atom": 76, "magnetic_order": "none"}, "notes_on_the_results": {"notes": ["The free electrons' plasma energy is 2.65 eV (2.7 across c and 2.6 along c). The mean ε₁ first rises through zero at 0.57 eV, but with an ε₂ of 43 that is too damped to count as a plasmon. The lowest zero that is sharp, or has little loss, is the plasmon at 19.76 eV.", "The mean ε₂ of the transitions between bands is already over 1 at 0.3 eV, the lowest energy that is looked at, so no onset is given. A clear window, in which it stays under 1 just above the plasmon, is looked for only where the plasmon lies under 5 eV.", "At 633 nm, depending on the polarisation, it reflects 49% across c and 54% along c, a contrast of 4 points by the unrounded values.", "The absorption of a small sphere of it in water has no strong, clear peak between 0.5 and 5 eV, but rises to 51 μm² per μm³ by 5 eV. The sphere's plasmon needs ε₁ near −3.5 and a small ε₂.", "From 5.10 eV to 5.59 eV, ε₁ is negative for one polarisation and positive for another, and that is the widest of several such stretches. But to count as hyperbolic it has to be larger in size than ε₂ in both, and no such range is 0.05 eV wide. Within that stretch it comes nearest at 5.36 eV, where ε is 1.2 + 8.5i across c and −0.71 + 9.3i along c."]}, "run_times": {"this_property": ["r²SCAN single point with independent-particle optics (10 atoms, 384 k-points, 192-point k-mesh for the optics, 136 bands, k·p interpolation between the k-points): 89 s on 4 vCPUs (Intel Xeon)."]}}